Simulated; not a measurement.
{"formula": "Sr2MgCu6Zn", "space_group": "C2/m", "property": "orbital make-up of the electronic states", "method": {"name": "r²SCAN, with Löwdin's projections of the states", "program": "our DFT code", "known_error": "In our tests on 61 crystals, our DFT code and VASP agreed within 0.05 eV on a centre and 1 point on a share nine times in ten, but another choice of orbitals often changes a share by 10 to 60% of itself, and typically moves a centre by 0.1 eV, or by 0.3 for an early metal's d and 0.7 for a metal's p."}, "notes": ["Our DFT code projects the states on free atoms' orbitals, made orthogonal by Löwdin's method, and our own script averages over energy, so counts and shares are approximate.", "A shell's centre is the mean energy of the middle 80% of its filled states, over all its element's atoms, and its marks are the means around their 10% and 90% points. Its count includes its share of the bonds, so a formally empty shell has one too.", "In our tests against measurement (in arXiv:1505.05245 and arXiv:2007.11150), r²SCAN put the d states of Zn and Cd 1.6 to 3.2 eV too high.", "Energies are from the Fermi level, and states are counted down to −12 eV, or −17 for Zn 3d. A shell may have gaps between its marks, so its centre is a mean and needn't be a level. Weight in a distant band can pull a mark far out, and the centre too.", "Densities of states are of both spins, and are converged to about 5%, except beside narrow peaks and in dips. Those at the Fermi level are averaged over about 0.1 eV, so beside a steep edge they take in its tail.", "The empty d shell of Sr is projected on for the shares, and not for the counts.", "The d shell of Sr is wide enough to take in part of the neighbours' states, so its weight at the Fermi level can be too high."], "caution": "Some of these results are doubtful; see the notes after them.", "values": {"filled_shells": {"Cu 3d": {"electrons_per_atom": 9.8, "centre_eV": -3.06, "lower_mark_eV": -4.1, "upper_mark_eV": -2.2}, "Zn 3d": {"electrons_per_atom": 10.0, "centre_eV": -7.45, "lower_mark_eV": -7.7, "upper_mark_eV": -7.2}}, "states_at_the_fermi_level_per_eV_per_atom": 0.42, "mean_states_per_eV_per_atom_in_ranges_from_the_fermi_level": {"−1.5 to 0 eV": 0.36, "−0.3 to 0 eV": 0.44, "0 to 0.3 eV": 0.38, "0 to 1.5 eV": 0.48}, "shares_at_the_fermi_level_percent": {"Sr 4d": 32, "Cu 3d": 13, "the rest": 55}, "states_at_the_fermi_level_per_eV_per_atom_of_its_element": {"Sr 4d": 0.67, "Cu 3d": 0.089, "Zn 3d": 0.012}}, "structure": {"cell": {"a": 12.535, "b": 4.962, "c": 8.663, "beta": 132.7}, "sites": [["Sr", "4i", 0.2405, 0, 0.7988], ["Mg", "2a", 0, 0, 0], ["Cu", "4i", 0.2491, 0, 0.4274], ["Cu", "8j", 0.0337, 0.2516, 0.2915], ["Zn", "2d", 0, 0.5, 0.5]], "relaxed_in": "r²SCAN", "starting_structure": "a calculated one from the Alexandria database"}, "ground_state": {"method": "r²SCAN", "program": "our DFT code", "energy_above_hull_meV_per_atom": 85, "magnetic_order": "none"}, "notes_on_the_results": {"notes": ["Within 1.5 eV of the Fermi level the density of states, per eV and atom and averaged over about 0.1 eV, is highest (0.55) at +1.15 eV. Within 1.5 eV of the Fermi level it is lowest (0.29) at −0.75 eV.", "The rest of the states lies in shells that aren't named, such as most elements' outer s, or in no orbital, as between the atoms. At the Fermi level it is so large that the named shells are a poor description. Most metals' empty p shells aren't projected on, so their neighbours' counts and shares take in part of that weight."]}, "run_times": {"this_property": ["Our DFT code, r²SCAN single point with density of states, 2 runs (10 atoms, 8×8×8 k-mesh, 15×15×15 k-mesh for the density of states): 62 s to 2.2 min each on 16 vCPUs.", "Of these, the runs added for the analysis of the shells (methods run: r²SCAN) used 35 vCPU-minutes.", "Of these, the runs added for the analysis of the Fermi level (methods run: r²SCAN) used 17 vCPU-minutes.", "A calculation may also rest on runs that weren't added for it."]}}